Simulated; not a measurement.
{"formula": "Cs2MnI4", "space_group": "P2_1/m", "property": "relaxed structure and formation energy", "method": {"name": "r²SCAN+U+rVV10 (U = 1.7 eV on Mn)", "program": "our DFT code", "known_error": "On oxides and halides with a U in our tests, it missed measured formation enthalpies by 0.03 eV per atom and volumes by 2% on average. Its competing phases and elements may have used any of our builds. Put on one zero, their energies agreed within 0.13 meV per atom in nine of ten, but about one magnetic run in fifty ended in another state."}, "notes": ["A learned potential took the relaxation's first steps, and DFT finished it. No distortion of lower symmetry was looked for, except any that an order of spins or orbitals brings, so the crystal may be unstable against one.", "The values with spin–orbit coupling rest on a further run, with no atom moved and the spins started along c. All the others leave it out. In our tests on six compounds, our DFT code and VASP differed by 0.01 eV per atom on average in the coupling's effect on the formation energy.", "The hull is built from a list of measured and predicted phases of these elements, in the same method. Most of those were relaxed by a learned potential and then loosely by DFT, which in a few left the potential's cell as it was.", "The energies of the metals with a U, and of O₂, F₂ and Cl₂, each have a shift that is fitted to measured formation enthalpies.", "A label such as Cs1 counts that element's sites, in the structure's order.", "The formation energy is relative to bcc Cs, Mn's fitted energy and solid I₂.", "Its gap is called direct or indirect in the zone of the magnetic cell, which is twice as large as the crystal's primitive cell and folds its bands.", "In our tests on five chlorides and bromides, the gap in r²SCAN with a U was up to 1.5 eV too narrow.", "With spin–orbit coupling a gap in r²SCAN+U+rVV10 is usually too narrow, so it needn't be nearer the real one than the gap without.", "r²SCAN+U+rVV10 can choose the wrong magnetic order, or give one to a crystal that really has none."], "caution": "Some of these results are doubtful; see the notes after them.", "values": {"formation_energy_eV_per_atom": -1.408, "energy_above_hull_meV_per_atom": 5, "band_gap_eV": 3.75, "gap_is_direct": false, "least_direct_gap_eV": 3.8, "density_g_per_cm3": 4.23, "volume_Å3_per_atom": 46.43, "magnetic_order": "antiferromagnetic", "kind_of_order_is_decided_in_this_method": true, "net_moment_μB_per_formula_unit": 0.0, "formation_energy_with_spin_orbit_eV_per_atom": -1.393, "band_gap_with_spin_orbit_eV": 3.57, "dimensions_of_bonding": 3, "is_polar": false, "nearest_neighbours_Å": {"Mn–I": 2.69, "Cs–I": 3.78}, "neighbours": {"Cs1": "8 I at 3.85 to 4.17 Å", "Cs2": "9 I at 3.78 to 4.27 Å and 1 Mn at 4.13 Å", "Mn": "4 I (1 at 2.69, 2 at 2.70 and 1 at 2.74 Å) [MnI₄ tetrahedron, angles 104 to 115°]", "I1": "1 Mn at 2.74 Å and 5 Cs at 3.87 to 4.27 Å", "I2": "1 Mn at 2.69 Å and 4 Cs (1 at 3.78, 1 at 3.85 and 2 at 4.17 Å)", "I3": "1 Mn at 2.70 Å and 4 Cs at 3.87 to 3.99 Å"}, "lowest_mixture_of_other_formulas": [{"formula": "CsMnI3", "space_group": "P6_3/mmc", "share_of_atoms": 0.714, "formation_energy_eV_per_atom": -1.257, "structure_is_from": "the Materials Project"}, {"formula": "CsI", "space_group": "Pm-3m", "share_of_atoms": 0.286, "formation_energy_eV_per_atom": -1.802, "structure_is_from": "the Materials Project"}], "energy_above_that_mixture_meV_per_atom": 5}, "structure": {"cell": {"a": 7.73, "b": 8.198, "c": 10.942, "beta": 110.39}, "sites": [["Cs", "2e", 0.1847, 0.25, 0.4049], ["Cs", "2e", 0.3069, 0.25, 0.9675], ["Mn", "2e", 0.6853, 0.25, 0.778], ["I", "2e", 0.854, 0.25, 0.0436], ["I", "2e", 0.9167, 0.25, 0.6425], ["I", "4f", 0.4568, 0.5096, 0.7128]], "relaxed_in": "r²SCAN+U+rVV10 (U = 1.7 eV on Mn)", "before_relaxation": {"source": "a calculated one, made by putting other elements into a structure from the Materials Project or the Crystallography Open Database and relaxing it with the learned potential PET-OMat", "space_group": "P2_1/m", "cell": {"a": 8.105, "b": 8.515, "c": 11.106, "beta": 109.78}, "sites": [["Cs", "2e", 0.1975, 0.25, 0.4123], ["Cs", "2e", 0.2998, 0.25, 0.9641], ["Mn", "2e", 0.6925, 0.25, 0.7813], ["I", "2e", 0.8527, 0.25, 0.0385], ["I", "2e", 0.9119, 0.25, 0.6461], ["I", "4f", 0.4796, 0.502, 0.7196]]}}, "notes_on_the_results": {"notes": ["Another structure of this formula, one built by analogy with a form of Cs₂MnBr₄, in space group Pnma, lies 5 meV per atom above the crystal, which counts as a tie, and has nearly the same volume.", "Occupations of the d shells' natural orbitals, out of 1 for each spin, with U = 1.7 eV on Mn: Mn, majority 1.00 × 5 and minority 0.09, 0.08, 0.07, 0.04 × 2.", "Its band edges weren't searched for again with spin–orbit coupling, so its gap with that may be too wide."]}, "run_times": {"relaxation_and_ground_state": ["The learned potential PET-OMat, first guess at the structure, which DFT may not use (14 atoms): 13 s on 4 vCPUs (AMD EPYC).", "Our DFT code, r²SCAN+U+rVV10 single point, 12 runs (spin-polarised): from 5 s (14 atoms, 18 k-points, light settings) to 19 s (28 atoms, 9 k-points, light settings) on 16 vCPUs, summing to 2.4 min.", "Our DFT code, r²SCAN+U+rVV10 single point, 2 runs (14 atoms, 12 k-points, spin-polarised, light settings): 20 to 27 s each on 4 vCPUs (Intel Xeon).", "Our DFT code, r²SCAN+U+rVV10 relaxation, 6 runs (spin-polarised): from 14 s (14 atoms, 20 k-points, 2 steps) to 66 s (14 atoms, 72 k-points, 2 steps) on 16 vCPUs, summing to 3.4 min.", "Our DFT code, r²SCAN+U+rVV10 single point with band energies, 3 runs (28 atoms, spin-polarised): from 55 s (9 k-points, bands at 12 k-points) to 1.8 min (36 k-points, bands at 53 k-points) on 16 vCPUs, summing to 3.7 min.", "Our DFT code, r²SCAN+U+rVV10+SOC single point with band energies (28 atoms, 9 k-points, bands at 12 k-points): 2.4 min on 16 vCPUs (Intel Xeon).", "Together these used 3.2 vCPU-hours."]}}